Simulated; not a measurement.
{"formula": "MnPt3O6", "space_group": "Cmmm", "property": "surface energy and band edges", "of": {"face": "(1 0 0)", "termination": "half a plane of Pt, with 2 O at 0.28 Å beneath it as cut"}, "method": {"name": "r²SCAN on a slab, with HSE06 for the band edges that are marked so", "program": "dft", "known_error": "Magnets with a gap are untested, and on ten faces of other crystals ionisation energies were on average 0.8 eV too low in r²SCAN and 0.4 eV off in HSE06, and up to 1.7 and 1.1 too low."}, "notes": ["The slab was started in the crystal's magnetic order, and no other was tried at the face.", "The band edges are the crystal's own, and leave out the face's states in the gap.", "The moments are sizes, for each element's outermost atoms, however deep those lie. Each is within a sphere whose radius is about 0.4 of its atom's shortest bond, so a change in that bond at the face changes the value by that alone.", "The cut leaves half of one plane on each side, and a face that ends in a whole plane can have very different values.", "The cut breaks 18.8 Pt–O (2.03 to 2.04 Å) and 12.5 Mn–O (2.43 Å) bonds per nm², for the two new faces together.", "The slab's atoms weren't shaken in DFT, so any distortion that orders the orbitals at the face may have been missed. In our tests with a U on six faces whose ions have a choice of orbitals, shaking lowered two surface energies, by 12 and 23%.", "The slab is bare and stoichiometric. A learned potential (PET-OMat) chose its cut and starting positions, from which r²SCAN relaxed it, with its middle held. A reconstruction may have been missed.", "The values leave out spin–orbit coupling.", "The remaining notes are on the crystal's structure and ground state.", "r²SCAN can choose the wrong magnetic order, or give one to a crystal that really has none."], "caution": "Some of these results are doubtful; see the notes after them.", "values": {"surface_energy_J_per_m2": 1.78, "ionisation_energy_eV": 5.68, "electron_affinity_eV": 5.17, "ionisation_energy_hse06_eV": 5.88, "electron_affinity_hse06_eV": 4.61, "gap_at_face_eV": 0.3, "filled_surface_states_above_valence_top_eV": 0.21, "tensile_surface_stress_averaged_over_directions_N_per_m": -0.4, "outer_atoms_move_out_from_slab_middle_A": {"Pt": -0.43}, "moment_within_spheres_of_topmost_atoms_μB": {"Mn": 3.84}, "their_moment_within_spheres_in_the_crystal_μB": {"Mn": 4.21}}, "structure": {"cell": {"a": 7.147, "b": 10.03, "c": 3.181}, "sites": [["Mn", "2a", 0, 0, 0], ["Pt", "2b", 0.5, 0, 0], ["Pt", "4f", 0.25, 0.25, 0.5], ["O", "4j", 0, 0.152, 0.5], ["O", "8p", 0.2109, 0.3723, 0]], "relaxed_in": "r²SCAN", "starting_structure": "a calculated one from the Materials Project", "slab": {"atoms": 100, "thickness_A": 17.9, "surface_cell": {"a": 6.36, "b": 10.03, "gamma": 90.0}}}, "ground_state": {"method": "r²SCAN", "program": "dft", "energy_above_hull_meV_per_atom": 63, "magnetic_order": "antiferromagnetic"}, "notes_on_the_results": {"notes": ["In r²SCAN+U (U = 1.7 eV on Mn) the crystal has a gap of 0.49 eV. Here it's relaxed and cut without the U, which our slabs keep only for closed shells, or for magnets with a clear gap. The slab's d or f electrons may still have settled in other orbitals than the crystal's, which isn't checked directly.", "Another cut of this face gives 1.68 J/m².", "The remaining notes are on the crystal's structure and ground state.", "Without a U, the gap in r²SCAN of a compound with moments on an open d shell can be several times too narrow."]}, "run_times": {"this_property": ["The learned potential PET-OMat, first guess at the structure, which DFT may not use (20 atoms): 8 s on 4 vCPUs (AMD EPYC).", "The learned potential PET-OMat, screening and relaxations of candidate slabs, 5 runs: from 48 s (at most 96 atoms, 1 face) to 3.5 min (at most 96 atoms, 9 faces) on 16 vCPUs (AMD EPYC), summing to 11 min.", "r²SCAN relaxation in a fixed cell, 11 runs (spin-polarised, cell with vacuum): from 78 s (40 atoms, 36 k-points, 7 steps) to 12 min (100 atoms, 24 k-points, 6 steps) on 16 vCPUs, summing to 57 min.", "r²SCAN single point, 20 runs (spin-polarised): from 18 s (20 atoms, 150 k-points) to 12 min (100 atoms, 54 k-points, cell with vacuum) on 16 vCPUs, summing to 71 min.", "HSE06 single point with band energies (20 atoms, 36 k-points, bands at 4 k-points, spin-polarised): 93 s on 16 vCPUs (Intel Xeon).", "r²SCAN single point with band energies, 2 runs (20 atoms, bands at 1 k-point, spin-polarised): 18 s (36 k-points) and 26 s (75 k-points) on 4 vCPUs (Intel Xeon).", "r²SCAN single point with band energies, 2 runs (100 atoms, bands at 14 k-points, spin-polarised, cell with vacuum): 4.9 min (15 k-points) and 5.5 min (54 k-points) on 16 vCPUs.", "HSE06 single point, 4 runs (spin-polarised, cell with vacuum): from 6.0 min (40 atoms, 9 k-points) to 28 min (60 atoms, 8 k-points) on 16 vCPUs, summing to 51 min.", "Together these used 54 vCPU-hours.", "These runs were for 5 cuts of its faces together."]}}